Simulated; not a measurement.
{"conductor": "Al3Sc (L12)", "space_group": "Pm-3m (221)", "shape": "a free-standing (111) film", "atoms_in_the_bare_cut's_repeat": "Al12Sc4", "nominal_thickness_nm_at_r²SCAN's_lattice": 0.94, "series": ["The (111) films of Al3Sc (L12)"], "about": "The ballistic conductance counts the channels that are open along the current, with the atoms at rest. It's the most that this perfect periodic structure could pass, with ideal contacts, and isn't a resistivity: a real line conducts far less once it's longer than a mean free path, and roughness can scatter its surface's states most.", "method": "Plane-wave PAW DFT in VASP, in r²SCAN, PBEsol and RPBE, at 450 eV, with the datasets Al and Sc_sv, about 15 Å of vacuum and no dipole correction. The structure is r²SCAN's, and in PBEsol and RPBE it's scaled evenly to that method's own bulk volume, without being relaxed again. The self-consistent run, which gives the work function, has a Gaussian smearing of 0.06 eV, and k-points that span 60 Å or more. In its fixed potential we took the bands and their slopes at 210 k-points in r²SCAN, on a mesh that is 2 times as fine near the Fermi level. Our own script then continued each level linearly across its cell of that mesh, found the chemical potential at 300 K, and averaged the number of open channels over the electrons' energies. The bulk's values are calculated likewise, along the same direction. The nominal thickness is that of a layer that holds the conductor's atoms at the bulk's mean volume for an atom. The excess energy is at 0 K, over as much of the bulk crystal as its atoms make. 1 fΩ m² is 10⁻¹⁵ Ω m², and one quantum is 77.5 µS.", "structure_found_by": "It's a flat cut through the crystal. It keeps r²SCAN's bulk lattice along its plane, in the shortest repeat. PBEsol relaxed all its atoms, both as cut and from a shaken start with no symmetry. The shaken one ended no lower, to within 6 meV, so r²SCAN then relaxed the other. Longer repeats and other packings weren't searched, so it needn't be the lowest form, and a real film might reconstruct or break up. r²SCAN's relaxation has 0.1 eV of smearing, and k-points that span 40 Å or more. With those it also tried a start with parallel moments and one with mixed signs. No moment of 0.1 μB stayed that lowers the cell by 3 meV, so the final runs start with no spin.", "tests": "Our sums gave free electrons' exact conductance within 1% in one, two and three dimensions, but they can miscount at a node or a small gap, usually upwards, unless the mesh there is very fine. Several metals' bulk conductances are within about 1% of those that a second code, our DFT code, gave by another method, and CoSi's and CuAl2's within 3%. A finer mesh moved most tested bulks' by at most about 1%. In seven films, of Cu, Ru, Mo, NiAl, MoP, CoSi and NbAs, a cutoff of 600 eV, 5 Å more vacuum, denser k-points or a finer mesh for the bands moved r²SCAN's conductance by at most 1.1%, its excess energy by 0.4% and its work function by 0.03 eV (0.7%). ", "lab_check": "The conductance hasn't been checked against measurements. The work functions missed our check, on 24 clean faces of ten elements, in films of 1.5 nm or more, against Derry, Kern and Worth's recommended values (as arXiv:1902.07811 quotes them). On average r²SCAN's were 0.28 eV (5.9%) off, PBEsol's 0.20 eV (4.2%) and RPBE's 0.41 eV (8.7%), mostly too low, where our mark was 5%. Their changes between faces were 38 to 43% off, against a mark of 35%, though about 89% had the right sign.", "results": {"r²SCAN": {"ballistic_conductance_along": {"[10-1]": {"in_quanta_of_2e2_over_h_per_nm_of_width": 5.67, "per_area_of_the_cross_section_per_fOhm_m2": 0.466, "the_bulk's_per_fOhm_m2": 0.571, "over_the_bulk's": 0.815, "quanta_with_the_chemical_potential_shifted_by_eV": {"-0.2": 4.57, "-0.1": 5.01, "+0.1": 5.19, "+0.2": 5.43}, "conductivity_over_the_bulk's_if_all_states_had_one_lifetime": 0.37}, "[1-21]": {"in_quanta_of_2e2_over_h_per_nm_of_width": 5.72, "per_area_of_the_cross_section_per_fOhm_m2": 0.47, "the_bulk's_per_fOhm_m2": 0.562, "over_the_bulk's": 0.835, "quanta_with_the_chemical_potential_shifted_by_eV": {"-0.2": 4.66, "-0.1": 5.1, "+0.1": 5.11, "+0.2": 5.22}, "conductivity_over_the_bulk's_if_all_states_had_one_lifetime": 0.37}}, "density_of_states_at_the_chemical_potential_per_eV_and_atom_of_the_conductor": 0.571, "the_bulk's_density_of_states": 0.291, "work_function_eV": 4.36, "excess_energy_eV_per_atom": 0.31, "excess_energy_per_nominal_surface_J_m2": 1.38}, "PBEsol": {"lengths_scaled_by": 0.9967, "ballistic_conductance_along": {"[10-1]": {"in_quanta_of_2e2_over_h_per_nm_of_width": 5.76, "per_area_of_the_cross_section_per_fOhm_m2": 0.475, "the_bulk's_per_fOhm_m2": 0.576, "over_the_bulk's": 0.823, "quanta_with_the_chemical_potential_shifted_by_eV": {"-0.2": 4.69, "-0.1": 5.08, "+0.1": 5.18, "+0.2": 5.42}, "conductivity_over_the_bulk's_if_all_states_had_one_lifetime": 0.372}, "[1-21]": {"in_quanta_of_2e2_over_h_per_nm_of_width": 5.78, "per_area_of_the_cross_section_per_fOhm_m2": 0.476, "the_bulk's_per_fOhm_m2": 0.567, "over_the_bulk's": 0.84, "quanta_with_the_chemical_potential_shifted_by_eV": {"-0.2": 4.77, "-0.1": 5.15, "+0.1": 5.09, "+0.2": 5.19}, "conductivity_over_the_bulk's_if_all_states_had_one_lifetime": 0.372}}, "density_of_states_at_the_chemical_potential_per_eV_and_atom_of_the_conductor": 0.63, "the_bulk's_density_of_states": 0.31, "work_function_eV": 4.34, "excess_energy_eV_per_atom": 0.319, "excess_energy_per_nominal_surface_J_m2": 1.42}, "RPBE": {"lengths_scaled_by": 1.0122, "ballistic_conductance_along": {"[10-1]": {"in_quanta_of_2e2_over_h_per_nm_of_width": 5.59, "per_area_of_the_cross_section_per_fOhm_m2": 0.454, "the_bulk's_per_fOhm_m2": 0.562, "over_the_bulk's": 0.808, "quanta_with_the_chemical_potential_shifted_by_eV": {"-0.2": 4.57, "-0.1": 4.91, "+0.1": 5.55, "+0.2": 5.4}, "conductivity_over_the_bulk's_if_all_states_had_one_lifetime": 0.371}, "[1-21]": {"in_quanta_of_2e2_over_h_per_nm_of_width": 5.65, "per_area_of_the_cross_section_per_fOhm_m2": 0.458, "the_bulk's_per_fOhm_m2": 0.556, "over_the_bulk's": 0.823, "quanta_with_the_chemical_potential_shifted_by_eV": {"-0.2": 4.62, "-0.1": 4.98, "+0.1": 5.46, "+0.2": 5.18}, "conductivity_over_the_bulk's_if_all_states_had_one_lifetime": 0.371}}, "density_of_states_at_the_chemical_potential_per_eV_and_atom_of_the_conductor": 0.618, "the_bulk's_density_of_states": 0.328, "work_function_eV": 4.18, "excess_energy_eV_per_atom": 0.262, "excess_energy_per_nominal_surface_J_m2": 1.13}}, "agreement_on_the_conductance_per_area": {"[10-1]": {"range_across_methods_as_percent_of_their_mean": 5, "it_is": "below the bulk's in every method"}, "[1-21]": {"range_across_methods_as_percent_of_their_mean": 4, "it_is": "below the bulk's in every method"}}, "inside_the_film": {"about": "In r²SCAN. The shares of the conductance along [10-1] weigh each state by its projections on the atoms' spheres, which favour d orbitals.", "layers": 4, "spacings_of_the_top_layers_in_the_bulk_and_here_A": [[2.359, 2.42], [2.359, 2.408], [2.359, 2.42]], "percent_of_the_conductance_by_layer_from_the_top": [["Al3Sc", 25.2], ["Al3Sc", 24.8], ["Al3Sc", 24.8], ["Al3Sc", 25.2]]}, "structure_in_r²SCAN": {"repeat_A": [[5.7793, 0.0, 0.0], [2.8897, 5.0051, 0.0]], "currents'_directions": {"[10-1]": [1.0, 0.0, 0.0], "[1-21]": [0.0, -1.0, 0.0]}, "atoms_A": [["Al", 4.313, 2.49, 7.393], ["Al", 2.89, 0.025, 7.393], ["Al", 1.467, 2.49, 7.393], ["Sc", 0.0, 0.0, 7.526], ["Al", 1.47, 0.849, 9.826], ["Al", 2.89, 3.307, 9.826], ["Al", 4.309, 0.849, 9.826], ["Sc", 5.779, 3.337, 9.905], ["Al", 7.199, 4.156, 12.274], ["Al", 5.779, 1.698, 12.274], ["Al", 4.36, 4.156, 12.274], ["Sc", 2.89, 1.668, 12.195], ["Al", 4.356, 2.515, 14.707], ["Al", 2.89, -0.025, 14.707], ["Al", 1.423, 2.515, 14.707], ["Sc", 0.0, 0.0, 14.574]]}, "run_times": ["r²SCAN relaxation of a bulk crystal, in VASP (4 atoms): 21 s on 16 vCPUs (AMD EPYC).", "r²SCAN bands of a bulk crystal, in VASP (4 atoms): 249 s on 32 vCPUs (Intel Xeon).", "PBEsol relaxation of a bulk crystal, in VASP, 2 runs (4 atoms): 11 to 19 s each on 16 vCPUs (AMD EPYC).", "PBEsol bands of a bulk crystal, in VASP (4 atoms): 132 s on 32 vCPUs (AMD EPYC).", "RPBE relaxation of a bulk crystal, in VASP, 2 runs (4 atoms): 11 to 17 s each on 16 vCPUs (AMD EPYC).", "RPBE bands of a bulk crystal, in VASP (4 atoms): 50 s on 32 vCPUs (AMD EPYC).", "PBEsol relaxation of a film, in VASP, 2 runs (16 atoms): 118 to 418 s each on 16 vCPUs (AMD EPYC, Intel Xeon).", "r²SCAN relaxation of a film, in VASP (16 atoms): 267 s on 16 vCPUs (AMD EPYC).", "r²SCAN single point of a film, in VASP, 2 runs (16 atoms): 401 to 521 s each on 16 vCPUs (AMD EPYC, Intel Xeon).", "r²SCAN bands of a film, in VASP (16 atoms): 5,672 s on 16 vCPUs (AMD EPYC).", "r²SCAN single point of a bulk crystal, in VASP (4 atoms): 198 s on 16 vCPUs (AMD EPYC).", "PBEsol bands of a film, in VASP (16 atoms): 1,703 s on 16 vCPUs (AMD EPYC).", "PBEsol single point of a bulk crystal, in VASP (4 atoms): 56 s on 16 vCPUs (AMD EPYC).", "RPBE bands of a film, in VASP (16 atoms): 1,252 s on 16 vCPUs (AMD EPYC).", "RPBE single point of a bulk crystal, in VASP (4 atoms): 57 s on 16 vCPUs (Intel Xeon)."]}